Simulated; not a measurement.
{"formula": "RbKRuCl6", "space_group": "P312", "property": "Mössbauer parameters", "of": {"nucleus": "99Ru"}, "method": {"name": "r²SCAN+rVV10", "program": "dft", "known_error": "In our tests its isomer shifts missed 11 measured ones by 0.06 mm/s on average, of a range of 1.9."}, "notes": ["The parameters are for atoms at rest. Velocities are for the γ ray of 89.4 keV. The coupling is eQVzz, for the excited level's tabulated quadrupole moment Q of +231 mb (Stone, IAEA, INDC(NDS)-0833, 2021).", "The hyperfine field rests on the calculated magnetic order, leaves out its orbital and dipolar parts, which can be as large, and isn't given as a value. In our tests on two oxides, with parallel spins, it was 0.9 and 2.9 times the measured one.", "The isomer shift is against Ru metal, from the density at the nucleus by a straight line that is fitted to the measured shifts of 11 sites. Four of those are complex ions, which we calculated in salts of our own choice. We haven't compared this nucleus's calculated couplings with measured ones.", "The gradients are those of the magnetic state, whose order, uneven filling of the orbitals or slight distortion can give a site a gradient or an asymmetry that the structure's symmetry forbids.", "The gradient at Ru depends on how its open d shell is filled, which spin–orbit coupling, left out here, can change. In our tests on four salts of Fe with nearly degenerate d orbitals, the splittings were mostly 1.6 to 3 times too large.", "The remaining notes are on the crystal's structure and ground state.", "Without a U, the gap in r²SCAN+rVV10 of a compound with moments on an open d shell can be several times too narrow.", "r²SCAN+rVV10 can choose the wrong magnetic order, or give one to a crystal that really has none."], "caution": "The crystal's structure or ground state is in some doubt; see the notes after the results.", "structure": {"cell": {"a": 7.314, "c": 6.184}, "sites": [["Rb", "1a", 0, 0, 0], ["K", "1d", "1/3", "2/3", 0.5], ["Ru", "1f", "2/3", "1/3", 0.5], ["Cl", "6l", 0.4077, 0.0728, 0.7206]], "relaxed_in": "r²SCAN+rVV10", "starting_structure": "a calculated one from the Alexandria database"}, "values": {"sites": {"Ru": {"isomer_shift_mm_per_s": -0.39, "quadrupole_coupling_mm_per_s": 1.67, "Vzz_1e21_V_per_m2": 21.6, "asymmetry": 0.01, "Vzz_axis": "at 44° to its shortest bond (to Cl)", "contact_hyperfine_field_T": null}}}, "ground_state": {"method": "r²SCAN+rVV10", "program": "dft", "energy_above_hull_meV_per_atom": 115, "magnetic_order": "antiferromagnetic"}, "notes_on_the_results": {"notes": ["At Ru the calculation gives a contact hyperfine field of size 33.4 T.", "By Löwdin's projections, Ru's d orbitals hold 6.51 electrons, and dxy + dx²−y² − (dxz + dyz)/2 − dz² is +0.61, with z along the axis of Vzz. These counts move charge from anions to cations, so they compare only between sites with like neighbours, and to about 0.03 electron. A positive imbalance makes Vzz more positive, but uneven p orbitals, which aren't counted, often outweigh it.", "The remaining notes are on the crystal's structure and ground state.", "In its magnetic order, a distortion strains the crystal by up to 0.4% and shifts atoms by up to 0.03 Å, which is averaged out in the structure that is given.", "The ground state leaves out spin–orbit coupling, which is strong on Ru, and can change or remove the moments, and with them the order and any gap."]}, "run_times": {"this_property": ["r²SCAN+rVV10 single point with electric field gradients (18 atoms, 75 k-points, spin-polarised): 55 s on 16 vCPUs (Intel Xeon).", "r²SCAN+rVV10 single point (18 atoms, 75 k-points, spin-polarised): 66 s on 16 vCPUs (Intel Xeon).", "Together these used 32 vCPU-minutes."]}}